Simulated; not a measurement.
{"material": "amorphous Mo₆₀W₄₀", "family": "amorphous metals", "design": {"base": "Mo", "second": "W", "second_percent": 40, "third": null, "third_percent": 0, "fourth": null, "fourth_percent": 0}, "nominal_atomic_percent": {"Mo": 60.0, "W": 40.0}, "method": "One cell of this glass, which learned potentials quenched from the melt and DFT then relaxed. One cell's values scatter about the glass's. So fast a quench leaves more disorder than a real glass has, and the composition may really crystallise or unmix. VASP then calculated the cells in r²SCAN at one k-point, without spin. A cell counts as relaxed if no force is over 0.15 eV/Å. For the moduli, our DFT code relaxed the atoms of this cell further, to a tolerance of 0.01 eV/Å, in r²SCAN at one k-point, at VASP's volume and with spin treated as in VASP. No atom moved by more than 0.03 Å. Our DFT code then relaxed the atoms again under each of six strains, at ±1%. A cell gives no moduli if an atom then moves by over 0.15 Å. One k-point is coarse for a metal, so a finer mesh could move the moduli either way. The moduli are Voigt's averages, an upper bound. Neighbours are counted within the mean of their solid-angle shells, and their means are over the atoms. The mean bond length is over all those pairs. The check against measurements used each kind of bond's median instead, and not this mean. The formation energy is from the elements' crystals and molecules, whose runs had their own cutoff and k-meshes, with no correction.", "check_against_measurements": {"summary": "Against measurements on amorphous metals, this method's mean error, and its root-mean-square error in a change, were: density 3% high and 9% (31 cases); Young's modulus 9% low and 17% (58 cases, and 2 with no value). Over amorphous materials of all sorts, they were 1% high and 2% for 50 bond lengths, and 1% high and 13% for 53 coordination numbers. No formation energy or thermal conductivity was compared. Magnetisations were compared almost only for alloys rich in Fe, Co and Ni. The spins start parallel, so a dilute alloy can keep a moment here and really be no ferromagnet, as Co₄₅Y₅₅ did, with 0.12 T. Moduli for which DFT relaxed the atoms under strain, as here, weren't compared with measurements. In those that were, a learned potential proposed how the atoms shift, which relaxes them less fully, and so gives stiffer values. So this record's method is probably further below measured moduli, on average, than that comparison shows.", "properties": {"density": {"bar": "missed, with an error in a change of 9%, against a bar of 5.5% and 80% for predicting no change", "least_change_taken_as_resolved": "10%"}, "Young's modulus": {"bar": "unchecked", "least_change_taken_as_resolved": "22%"}}}, "atoms_in_the_cell": {"Mo": 60, "W": 40}, "density_g_per_cm3": 13.38, "youngs_modulus_gpa": 156.342, "mean_coordination": 12.82, "mean_bond_length_angstrom": 2.901, "formation_energy_ev_per_atom": 0.363, "bulk_modulus_gpa": 255.434, "shear_modulus_gpa": 55.917, "failures": [], "structure_from_the_learned_potential": {"cubic_cell_side_angstrom": 11.758, "positions_angstrom": {"Mo": [[2.779, 4.76, 3.672], [2.322, 9.851, 7.072], [1.695, 7.755, 0.32], [7.753, 6.422, 4.426], [3.666, 0.839, 6.032], [6.289, 6.922, 1.753], [5.483, 8.819, 3.641], [1.063, 7.246, 7.586], [4.062, 3.222, 8.041], [3.809, 11.57, 8.524], [4.765, 9.754, 6.163], [8.12, 5.736, 8.267], [0.162, 4.13, 3.736], [4.69, 4.356, 1.578], [10.514, 10.856, 9.871], [7.077, 8.311, 8.174], [6.092, 1.831, 2.573], [1.888, 3.041, 1.358], [3.55, 5.546, 6.597], [9.449, 1.244, 11.366], [4.755, 9.083, 0.707], [11.268, 8.613, 2.23], [5.021, 3.261, 4.969], [4.285, 1.743, 0.657], [9.641, 4.693, 5.675], [10.487, 0.469, 7.295], [8.186, 10.153, 10.291], [0.619, 8.742, 4.87], [3.029, 7.731, 5.018], [7.761, 11.269, 3.246], [2.428, 2.036, 10.23], [6.788, 0.051, 0.336], [10.117, 10.291, 4.871], [2.898, 6.117, 9.463], [3.1, 9.191, 10.049], [8.638, 8.587, 3.323], [5.597, 9.819, 10.13], [1.289, 6.781, 3.0], [8.132, 0.884, 9.053], [9.748, 10.895, 1.13], [3.708, 6.967, 2.184], [4.223, 3.946, 10.714], [0.686, 8.718, 9.657], [7.349, 9.465, 1.153], [0.758, 10.131, 0.182], [7.045, 4.349, 2.479], [7.367, 9.368, 5.478], [9.45, 4.223, 3.171], [5.53, 5.89, 8.788], [0.006, 11.161, 3.037], [2.878, 10.864, 4.279], [6.54, 4.541, 6.451], [7.67, 2.514, 4.664], [6.549, 3.457, 9.047], [6.357, 10.994, 7.824], [6.839, 2.597, 11.677], [6.107, 1.755, 7.076], [2.401, 3.359, 5.743], [5.722, 0.099, 4.74], [2.254, 5.287, 0.44]], "W": [[8.989, 3.471, 9.851], [4.598, 6.826, 11.243], [1.705, 1.49, 7.543], [4.823, 11.121, 2.247], [6.884, 5.148, 11.322], [5.315, 1.191, 9.941], [9.924, 7.509, 6.372], [8.167, 0.327, 6.007], [9.561, 5.892, 10.71], [3.397, 11.333, 11.405], [10.206, 1.621, 4.54], [8.604, 1.718, 2.109], [0.741, 5.723, 5.715], [11.174, 2.274, 1.86], [1.19, 11.362, 9.273], [0.342, 0.898, 11.546], [1.474, 4.231, 8.414], [10.533, 6.64, 3.941], [2.433, 9.422, 2.353], [5.147, 5.838, 4.111], [11.459, 9.638, 7.337], [11.636, 3.669, 11.036], [5.898, 7.184, 6.178], [11.371, 5.613, 1.295], [3.669, 1.867, 3.352], [10.746, 5.114, 8.169], [10.255, 8.362, 11.624], [2.048, 0.434, 1.782], [8.837, 6.594, 1.546], [4.084, 8.026, 7.994], [7.375, 7.637, 10.783], [11.574, 3.009, 6.407], [11.216, 2.069, 9.103], [0.664, 11.571, 5.76], [9.923, 7.93, 8.981], [1.195, 1.689, 4.092], [0.335, 6.239, 10.265], [8.843, 2.826, 7.261], [9.174, 3.902, 0.67], [8.9, 10.09, 7.592]]}}, "structure_relaxed_by_dft": {"cubic_cell_side_angstrom": 11.762, "positions_angstrom": {"Mo": [[2.781, 4.713, 3.641], [2.294, 9.876, 7.09], [1.686, 7.781, 0.314], [7.722, 6.387, 4.418], [3.653, 0.822, 6.065], [6.299, 6.912, 1.721], [5.472, 8.812, 3.649], [1.12, 7.291, 7.619], [4.058, 3.279, 8.053], [3.842, 11.487, 8.539], [4.726, 9.791, 6.113], [8.106, 5.697, 8.319], [0.179, 4.201, 3.745], [4.7, 4.303, 1.599], [10.466, 10.939, 9.834], [7.089, 8.318, 8.186], [6.124, 1.834, 2.594], [1.943, 3.01, 1.35], [3.552, 5.558, 6.596], [9.47, 1.178, 11.38], [4.712, 9.069, 0.683], [11.271, 8.645, 2.224], [5.019, 3.245, 4.996], [4.255, 1.682, 0.629], [9.601, 4.766, 5.692], [10.534, 0.523, 7.23], [8.144, 10.148, 10.286], [0.662, 8.725, 4.897], [3.054, 7.735, 5.063], [7.764, 11.28, 3.22], [2.461, 2.034, 10.149], [6.817, 0.056, 0.363], [10.098, 10.334, 4.931], [2.966, 6.11, 9.475], [3.049, 9.107, 10.014], [8.583, 8.601, 3.28], [5.547, 9.786, 10.099], [1.284, 6.815, 3.027], [8.111, 0.933, 9.007], [9.684, 10.874, 1.186], [3.691, 6.967, 2.234], [4.215, 3.923, 10.738], [0.616, 8.722, 9.656], [7.277, 9.432, 1.134], [0.769, 10.135, 0.154], [7.081, 4.376, 2.408], [7.364, 9.364, 5.436], [9.48, 4.261, 3.181], [5.539, 5.922, 8.829], [11.749, 11.154, 3.075], [2.915, 10.865, 4.252], [6.559, 4.548, 6.5], [7.648, 2.628, 4.694], [6.563, 3.473, 9.075], [6.342, 10.975, 7.799], [6.855, 2.563, 11.707], [6.063, 1.768, 7.079], [2.406, 3.329, 5.751], [5.728, 0.095, 4.712], [2.196, 5.33, 0.517]], "W": [[9.039, 3.435, 9.853], [4.564, 6.701, 11.361], [1.697, 1.467, 7.566], [4.814, 11.143, 2.218], [6.905, 5.113, 11.334], [5.354, 1.198, 9.92], [10.016, 7.485, 6.433], [8.133, 0.38, 5.99], [9.615, 5.889, 10.722], [3.352, 11.309, 11.406], [10.194, 1.522, 4.525], [8.664, 1.73, 2.156], [0.732, 5.733, 5.751], [11.229, 2.283, 1.866], [1.213, 11.374, 9.321], [0.35, 0.935, 11.53], [1.438, 4.266, 8.37], [10.52, 6.705, 3.943], [2.433, 9.414, 2.309], [5.177, 5.773, 4.083], [11.419, 9.671, 7.354], [11.743, 3.664, 11.032], [5.888, 7.195, 6.183], [11.361, 5.699, 1.263], [3.664, 1.859, 3.37], [10.714, 5.12, 8.177], [10.224, 8.419, 11.619], [2.041, 0.342, 1.833], [8.868, 6.594, 1.543], [4.155, 8.07, 7.961], [7.379, 7.572, 10.775], [11.557, 3.063, 6.37], [11.241, 2.1, 9.067], [0.722, 11.576, 5.734], [9.885, 7.947, 9.021], [1.164, 1.715, 4.08], [0.414, 6.203, 10.258], [8.855, 2.829, 7.253], [9.238, 3.87, 0.66], [8.885, 10.132, 7.569]]}}, "run_times": ["melt and quench on the learned potential PET-MAD-S 1.6, 6 runs (100 atoms): 7,146 to 12,755 s each on 4 vCPUs (AMD EPYC, Intel Xeon).", "tight r²SCAN relaxation in our DFT code, 4 runs (100 atoms): 29 to 71 s each on 16 vCPUs (AMD EPYC, Intel Xeon).", "r²SCAN relaxations in our DFT code at a strain of each sign, 16 runs (100 atoms): 55 to 209 s each on 16 vCPUs (AMD EPYC, Intel Xeon)."]}